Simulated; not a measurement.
{"formula": "SrZn2(AsO4)2", "space_group": "P2_1/c", "property": "spin–orbit splittings at the band edges", "method": {"name": "r²SCAN with spin–orbit coupling", "program": "dft", "known_error": "In our tests on 11 semiconductors with no atom heavier than tellurium, r²SCAN's split-off energies were typically 5% under the measured ones (in Carrier and Wei, arXiv:cond-mat/0403409), while its gaps are usually too narrow, and its spin splittings have had only one test against measurement (Sakano et al., arXiv:1205.3005)."}, "notes": ["The bands, and so the gap, were made self-consistent with spin–orbit coupling, with no atom moved.", "The crystal has an inversion, which with time reversal keeps every level twofold, so no band's spins are split.", "Coordinates of k are in the reciprocal axes of the conventional cell.", "The remaining notes are on the crystal's structure and ground state.", "The gap in r²SCAN is typically 20 to 30% too narrow, by our tests."], "structure": {"cell": {"a": 8.597, "b": 9.753, "c": 9.278, "beta": 92.06}, "sites": [["Sr", "4e", 0.2487, 0.0834, 0.1149], ["Zn", "4e", 0.0769, 0.6851, 0.0485], ["Zn", "4e", 0.4276, 0.0735, 0.7217], ["As", "4e", 0.0595, 0.0827, 0.7512], ["As", "4e", 0.4503, 0.7033, 0.062], ["O", "4e", 0.0195, 0.0647, 0.312], ["O", "4e", 0.0607, 0.6255, 0.6151], ["O", "4e", 0.0693, 0.2002, 0.6189], ["O", "4e", 0.2382, 0.0664, 0.8324], ["O", "4e", 0.2832, 0.6322, 0.0002], ["O", "4e", 0.4164, 0.2056, 0.5677], ["O", "4e", 0.4283, 0.6331, 0.6186], ["O", "4e", 0.4746, 0.1037, 0.3025]], "relaxed_in": "r²SCAN", "starting_structure": "a measured one from the Crystallography Open Database"}, "values": {"r²SCAN_gap_without_the_coupling_eV": 3.76, "r²SCAN_gap_with_the_coupling_eV": 3.76, "valence_top_at": "zone-boundary point k = (0.5, 0, 0)", "conduction_bottom_at": "Γ", "valence_spin_splitting_meV": 0, "valence_spin_splitting_coefficient_α_eV_Å": 0, "conduction_spin_splitting_meV": 0, "conduction_spin_splitting_coefficient_α_eV_Å": 0}, "ground_state": {"method": "r²SCAN", "program": "dft", "energy_above_hull_meV_per_atom": 0, "magnetic_order": "none"}, "notes_on_the_results": {"notes": ["Without the coupling, neither edge is a threefold level that lies clear of the other bands, so no split-off energy is given."]}, "run_times": {"this_property": ["r²SCAN+SOC single point with band energies (52 atoms, 16 k-points, with a search for the band edges over many further k-points): 83 s on 16 vCPUs (AMD EPYC)."]}}